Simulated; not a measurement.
{"formula": "AgCuSbO4", "space_group": "Imma", "property": "lattice thermal conductivity", "of": {"temperature_K": 300}, "method": {"name": "the phonons' Boltzmann equation by relaxation times, with three-phonon and isotope scattering but none by spins, and wave-like tunnelling between branches, on forces from r²SCAN", "program": "The DFT code and phono3py 4.13, with our own scripts for the force constants", "known_error": "In our tests near 300 K, some in PBEsol, crystals that were too anharmonic for this method or had imaginary modes came out at 0.3 to 4 times the measured value."}, "notes": ["The crystal is taken as perfectly ordered, and any mixing of its elements on one kind of site, as in a solid solution, would usually lower the conductivity, and greatly if their masses differ widely.", "The forces are those of the ferromagnetic state that was calculated, at 0 K. Heat that the spins carry is left out, and so is their scattering of phonons. That scattering would lower the lattice's part, above all where the spins are disordered. In our test at 300 K, MnF₂, MnO and MnTe, and NiO and Fe₂O₃ with a U, came out at 0.7 to 1.4 times their measured conductivities, but Cr₂O₃ at 3.4 times.", "Wavevectors q are in the reciprocal axes of the conventional cell.", "The values leave out spin–orbit coupling.", "The remaining notes are on the crystal's structure and ground state.", "r²SCAN binds monovalent Cu in oxides too weakly against divalent Cu and the metal, by about 0.1 eV for each Cu atom in our test against measurement. So it makes Cu₂O unstable against CuO and Cu, though the real one is stable.", "r²SCAN can choose the wrong magnetic order, or give one to a crystal that really has none."], "caution": "Some of these results are doubtful; see the notes after them.", "structure": {"cell": {"a": 5.669, "b": 6.165, "c": 10.262}, "sites": [["Ag", "4e", 0, 0.25, 0.6768], ["Cu", "4c", 0.25, 0.25, 0.25], ["Sb", "4a", 0, 0, 0], ["O", "8h", 0, 0.0438, 0.1942], ["O", "8i", 0.2293, 0.25, 0.9907]], "relaxed_in": "r²SCAN", "starting_structure": "a calculated one from the Alexandria database"}, "values": {"conductivity_W_per_m_K": null}, "ground_state": {"method": "r²SCAN", "program": "dft", "energy_above_hull_meV_per_atom": 59, "magnetic_order": "ferromagnetic", "kind_of_order_is_decided_in_this_method": false}, "notes_on_the_results": {"notes": ["The conductivity isn't settled, since the fitted force constants give imaginary phonons, among them one of 10i cm⁻¹ at q = (0, 0, 1/3) (in the Brillouin zone of Imma), moving the atoms mostly along a, with 38% of its kinetic energy on Ag, 27% on Sb, 18% on Cu and 18% on O, which may be the fit's error or a real instability.", "With the imaginary modes simply left out, phono3py gives 3.3 W/(m K) at 300 K, as a mean over directions, with principal values from 2.3 to 5.0. That is by relaxation times and tunnelling, and without four-phonon scattering. It may be far off, and counts as no value. In our test in DFT, five real crystals with modes of up to 110i cm⁻¹ came out at 0.3 to 1.9 times their measured conductivities.", "A separate calculation of its harmonic spectrum, by frozen waves, found no imaginary mode at its own wavevectors.", "The remaining notes are on the crystal's structure and ground state.", "The magnetic order is undecided, since the lowest states are too close to rank with confidence.", "The gap depends on the order: in r²SCAN and on the same k-points, another state, with opposed spins and no net moment, has a gap that is 0.07 eV wider.", "Without a U, the gap in r²SCAN of a compound with moments on an open d shell can be several times too narrow."]}, "run_times": {"this_property": ["Drawing of randomly displaced supercells: 3 s on 4 vCPUs (Intel Xeon).", "r²SCAN single point, 104 runs (spin-polarised): from 10 s (42 atoms, 12 k-points) to 90 s (70 atoms, 16 k-points) on 16 vCPUs, summing to 52 min.", "PBEsol+U single point, 6 runs (14 atoms, spin-polarised): from 5 s (32 k-points, light settings) to 22 s (240 k-points) on 4 vCPUs (Intel Xeon), summing to 77 s.", "PBEsol+U search for the lowest filling of the orbitals, 2 runs (14 atoms, 16 k-points, spin-polarised, light settings): 5 to 38 s each on 4 vCPUs (Intel Xeon).", "PBEsol+U relaxation (14 atoms, 5×5×5 k-mesh, spin-polarised, 7 steps): 17 s on 16 vCPUs (Intel Xeon).", "PBEsol+U single point with band energies (14 atoms, 240 k-points, bands at 142 k-points, spin-polarised): 14 s on 16 vCPUs (Intel Xeon).", "PBEsol+U single point with band energies (14 atoms, 240 k-points, bands at 11 k-points, spin-polarised): 15 s on 4 vCPUs (Intel Xeon).", "phono3py, harmonic phonons, after a fit of force constants to given forces (14 atoms, 630 q-points): 68 s on 16 vCPUs (Intel Xeon).", "phono3py, phonon Boltzmann transport by relaxation times with three-phonon scattering, after a fit of force constants to given forces (14 atoms, 630 q-points): 3.7 min on 16 vCPUs (Intel Xeon).", "Together these used 15 vCPU-hours."]}}